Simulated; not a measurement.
{"formula": "Mg2ZnGa5", "space_group": "Pbam", "property": "plasma frequency and Fermi velocity", "method": {"name": "r²SCAN", "program": "The DFT code and BoltzTraP2 26.3.1", "known_error": "In our tests on 28 metals, its plasma frequencies missed the measured ones by 13% in the median and were mostly too high, most of all in the magnets Fe and FeSn, at 1.7 and 2.6 times the measured."}, "notes": ["BoltzTraP2 interpolated the bands from 16576 irreducible k-points. The sums over the Fermi surface are at 300 K, without spin–orbit coupling. The plasma frequency is Drude's, unscreened. All electrons are taken to have one mean free path λ, which isn't calculated. Correlations that make electrons heavier are left out."], "values": {"plasma_frequency_eV": 8.63, "rms_fermi_velocity_1e5_m_per_s": 12.4, "resistivity_times_mean_free_path_1e-16_ohm_m2": 8.6, "lowest_plasma_frequency_eV": 8.18, "highest_plasma_frequency_eV": 9.0, "resistivity_times_mean_free_path_along_best_axis_1e-16_ohm_m2": 7.89, "resistivity_times_mean_free_path_along_worst_axis_1e-16_ohm_m2": 9.53}, "structure": {"cell": {"a": 5.812, "b": 11.597, "c": 4.11}, "sites": [["Mg", "4g", 0.2446, 0.3739, 0], ["Zn", "2b", 0, 0, 0.5], ["Ga", "2d", 0, 0.5, 0.5], ["Ga", "4g", 0.243, 0.1215, 0], ["Ga", "4h", 0.0029, 0.2448, 0.5]], "relaxed_in": "r²SCAN", "starting_structure": "a calculated one from the Alexandria database"}, "ground_state": {"method": "r²SCAN", "program": "dft", "energy_above_hull_meV_per_atom": 78, "magnetic_order": "none"}, "notes_on_the_results": {"notes": ["The plasma frequency is 9.00 eV along c, 8.70 along a and 8.18 along b, with a root mean square of 8.63. On their own k-mesh, these sums have 0.32 states per eV and atom at the Fermi level.", "The resistivity times λ is 7.89 × 10⁻¹⁶ Ω m² along c, 8.54 along a and 9.53 along b, with a harmonic mean of 8.60."]}, "run_times": {"this_property": ["r²SCAN single point with band energies, 29 runs (16 atoms, 180 k-points): from 11 s (bands at 56 k-points) to 73 s (bands at 1,381 k-points) on 16 vCPUs (AMD EPYC), summing to 25 min.", "BoltzTraP2, band interpolation and Boltzmann transport, 5 runs (16 atoms, 13 bands): from 14 s (138 irreducible k-points) to 42 s (2,208 irreducible k-points) on 4 vCPUs (AMD EPYC), summing to 1.9 min.", "BoltzTraP2, band interpolation and Boltzmann transport, 2 runs (16 atoms, 13 bands): 2.5 min (6,128 irreducible k-points) and 25 min (16,576 irreducible k-points) on 32 vCPUs (AMD EPYC).", "Together these used 21 vCPU-hours."]}}